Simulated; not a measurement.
{"formula": "Hg(NH2)Cl", "space_group": "Pmma", "property": "lattice thermal conductivity", "of": {"temperature_K": 600}, "method": {"name": "the phonons' Boltzmann equation with three-phonon, four-phonon and isotope scattering, and wave-like tunnelling between branches, on forces from r²SCAN+rVV10", "program": "The DFT code, phono3py 4.13 and FourPhonon 1.3, with our own scripts for the force constants", "known_error": "In our tests near 300 K, some in PBEsol, crystals that were too anharmonic for this method or had imaginary modes came out at 0.3 to 4 times the measured value."}, "notes": ["The crystal is taken as perfectly ordered, and any mixing of its elements on one kind of site, as in a solid solution, would usually lower the conductivity, and greatly if their masses differ widely.", "Wavevectors q are in the reciprocal axes of the conventional cell.", "The values leave out spin–orbit coupling.", "The remaining notes are on the crystal's structure and ground state.", "The gap in r²SCAN+rVV10 is typically 20 to 30% too narrow, by our tests."], "caution": "Some of these results are doubtful; see the notes after them.", "structure": {"cell": {"a": 6.742, "b": 4.363, "c": 5.079}, "sites": [["Hg", "2a", 0, 0, 0], ["N", "2e", 0.25, 0, 0.2395], ["H", "4k", 0.25, 0.1875, 0.3613], ["Cl", "2f", 0.25, 0.5, 0.7226]], "relaxed_in": "r²SCAN+rVV10", "starting_structure": "a calculated one from the Materials Project"}, "values": {"conductivity_W_per_m_K": null}, "ground_state": {"method": "r²SCAN+rVV10", "program": "dft", "energy_above_hull_meV_per_atom": 124, "magnetic_order": "none"}, "notes_on_the_results": {"notes": ["The conductivity isn't settled, since the calculation gives its phonons a mean width of 22.9% of their frequencies, counting none as over 100%, which is too wide for the method, whose limit is 8%. That width may be the method's error, since the crystal has stiff bonds, with phonons up to 3384 cm⁻¹, and where such bonds swing, as in a molecular ion, this method can overstate four-phonon scattering. Without four-phonon scattering, whose calculated rates are unsure once they are so high, the mean width would be 7.0%. The fitted force constants give no imaginary phonon.", "Much of the heat would pass by tunnelling between modes, which this method overestimates in a crystal of weakly bound layers, chains or molecules. The solution itself came to 1.81 W/(m K), as a mean over directions. That and the figures below may be far off, and count as no values. In our tests, crystals that were too anharmonic mostly came out at 0.4 to 0.9 times their measured conductivities, but CuI at 4 times. The force constants were fitted to the forces in 128 randomly displaced supercells, with Born charges found by perturbation theory with r²SCAN.", "By direction, the solution came to 1.57 W/(m K) along a, 2.33 along b and 1.54 along c. The lowest isn't settled, since much of it is tunnelling between modes, which this method overestimates across weakly bound layers or chains.", "The heat capacity is 2.06 MJ/(m³ K). In displacements as large as classical thermal motion's, the cubic forces are 26% of the harmonic ones. The strongest bonds set that figure, which says little of a loosely held atom. Over all the modes, most of which carry little heat, the phonons' widths are on average 22.9% of their frequencies, and would be 7.0% without four-phonon scattering. Four-phonon collisions make 37% of the scattering of those that carry the heat.", "Half of the heat is carried by phonons below 38 cm⁻¹, and nine tenths below 126, in a spectrum that reaches 3384 and whose widest gap runs from 1590 to 3293. Half is carried by free paths of over 3.7 nm, in modes that hold 2.9% of the heat capacity. Half is carried by phonons that are faster than 2.0 km/s, and half by those that live longer than 1.9 ps. These medians follow whichever modes still carry the heat, so more scattering can raise them.", "By frequency, in steps of 25 cm⁻¹ from zero, the shares of the heat are 21, 34, 11, 17, 7, 4, 1, 0 and 1%, with 4% above 225. By branch, counted from the lowest at each wavevector, the first 6 carry 21, 20, 12, 3, 18 and 1%, and the other 24 together 24%.", "These are the 8 modes with the largest shares of the heat on this mesh of 1,001 wavevectors, each with its number of equivalent wavevectors, its frequency, speed and lifetime, and their joint share: branch 3 at q = (1/7, 0, 0), ×2, 26 cm⁻¹, 3.6 km/s, 8.9 ps, 2.0%; branch 3 at q = (0, 1/13, 0), ×2, 17 cm⁻¹, 2.8 km/s, 16 ps, 1.6%; branch 3 at q = (0, 0, 1/11), ×2, 17 cm⁻¹, 2.7 km/s, 15 ps, 1.5%; branch 3 at q = (1/7, 0, 1/11), ×4, 29 cm⁻¹, 3.2 km/s, 4.2 ps, 1.2%; branch 2 at q = (1/7, 2/13, 1/11), ×8, 26 cm⁻¹, 2.1 km/s, 6.5 ps, 1.1%; branch 2 at q = (1/7, 2/13, 2/11), ×8, 28 cm⁻¹, 2.4 km/s, 5.4 ps, 1.1%; branch 2 at q = (1/7, 1/13, 2/11), ×8, 26 cm⁻¹, 2.2 km/s, 5.9 ps, 1.1%; branch 3 at q = (1/7, 1/13, 0), ×4, 29 cm⁻¹, 3.2 km/s, 3.9 ps, 1.1%. The modes nearest Γ also stand for the longer waves that the mesh misses, so their shares, and those of the lowest frequencies, depend on the mesh. The four-phonon rates are sampled at random, so the lifetime and share of a mode that is scattered mostly that way can be far off.", "It would be 33% higher without four-phonon scattering, the same with one isotope of each element, and the same by relaxation times. Tunnelling between modes gives 62% of it, or 1.1 W/(m K), which is left out of the shares of the heat above. Our own correction for the longest sound waves, which phono3py's mesh samples poorly, gives 3% of the conductivity. In grains of 100 nm, whose walls scatter every phonon, it is 1.76 W/(m K), or 97% as much. That includes 1.1 W/(m K) of tunnelling, which was calculated again with the walls' scattering added to the modes' widths. Of the heat in those grains, tunnelling aside, half is carried below 43 cm⁻¹ and nine tenths below 131, and the lowest three branches carry 50%. Tunnelling isn't calculated again for the mean values without four-phonon scattering and with one isotope of each element, but is held at 1.1 W/(m K).", "By the fitted force constants, the lowest optical mode at Γ is 45 cm⁻¹, moving the atoms mostly along b, with 100% of its kinetic energy on Hg; and the lowest mode of the waves that double the cell, at q = (0, 0, 1/2), is 20 cm⁻¹, moving the atoms mostly along a, with 89% of its kinetic energy on Hg. Under 40 cm⁻¹ the fit can be off by tens of cm⁻¹, and can hide a weak instability. A mode can be low because its atoms are heavy, so these shares needn't show which atom is held most loosely.", "At 600 K its phonons are strongly damped. Heat then also shifts their frequencies, which is left out, and can change the value by a third or more. The widths and the four-phonon share may be too high, and the conductivity too low, since the crystal has stiff bonds, with phonons up to 3384 cm⁻¹, and where such bonds swing, as in a molecular ion, this method can overstate four-phonon scattering. Hydrogen's zero-point motion is large, and its effect on the force constants is left out. In our test, r²SCAN gave LiH 1.5 times its measured conductivity, and NaH 3 times a pressed pellet's.", "A separate calculation of its harmonic spectrum, by frozen waves, found no imaginary mode at its own wavevectors."]}, "run_times": {"this_property": ["Drawing of randomly displaced supercells: 2 s on 4 vCPUs (AMD EPYC).", "r²SCAN+rVV10 single point, 54 runs: from 7 s (30 atoms, 6 k-points) to 17 s (50 atoms, 4 k-points) on 4 vCPUs (AMD EPYC), summing to 11 min.", "r²SCAN+rVV10 single point, 78 runs: from 4 s (40 atoms, 2×2×2 k-mesh) to 16 s (50 atoms, 6 k-points) on 16 vCPUs, summing to 11 min.", "r²SCAN DFPT permittivity and Born charges with their ground state (10 atoms, 72 k-points, further k-points of its own for the field's response): 12 s on 16 vCPUs (AMD EPYC).", "phono3py and FourPhonon, phonon Boltzmann transport with three-phonon scattering and randomly sampled four-phonon processes, after a fit of force constants to given forces (10 atoms, 1,001 three-phonon q-points): 4.8 min on 16 vCPUs (AMD EPYC).", "Together these used 4.9 vCPU-hours."]}}